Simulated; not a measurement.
{"formula": "HfPd4Zn3", "space_group": "Pmma", "property": "relaxed structure and formation energy", "method": {"name": "r²SCAN", "program": "dft", "known_error": "On alloys and other crystals with few anions or none in our tests, it missed measured formation enthalpies by 0.05 eV per atom and volumes by 1.5% on average. Its competing phases and elements may have used any of our builds. Put on one zero, their energies agreed within 0.13 meV per atom in nine of ten, but about one magnetic run in fifty ended in another state."}, "notes": ["A learned potential took the relaxation's first steps, and DFT finished it. No distortion of lower symmetry was looked for, except any that an order of spins or orbitals brings, so the crystal may be unstable against one.", "The values with spin–orbit coupling rest on a further run, with no atom moved. All the others leave it out.", "The hull is built from a list of measured and predicted phases of these elements, in the same method. Most of those were relaxed by a learned potential and then loosely by DFT, which in a few left the potential's cell as it was.", "In our tests the cohesive energies of 22 transition metals missed by 0.4 eV per atom on average, and a compound carries its elements' errors in proportion.", "The states at the Fermi level are averaged over about 0.1 eV.", "A label such as Pd1 counts that element's sites, in the structure's order.", "The formation energy is relative to hcp Hf, fcc Pd (ferromagnetic in r²SCAN, unlike the real metal; the moments lower that metal by about 10 meV per Pd atom) and hcp Zn.", "Our list of phases has no other structure of this formula, so none was compared."], "values": {"formation_energy_eV_per_atom": -0.628, "energy_above_hull_meV_per_atom": 20, "cohesive_energy_eV_per_atom": 4.03, "band_gap_eV": 0.0, "states_at_fermi_level_per_eV_per_atom": 0.28, "unenhanced_sommerfeld_coefficient_mJ_per_K2_per_mol_of_atoms": 0.66, "density_g_per_cm3": 11.09, "volume_Å3_per_atom": 14.98, "magnetic_order": "none", "formation_energy_with_spin_orbit_eV_per_atom": -0.627, "band_gap_with_spin_orbit_eV": 0.0, "states_at_fermi_level_with_spin_orbit_per_eV_per_atom": 0.28, "dimensions_of_bonding": 3, "is_polar": false, "nearest_neighbours_Å": {"Pd–Zn": 2.67, "Hf–Pd": 2.74}, "neighbours": {"Hf": "8 Pd at 2.74 Å and 4 Zn (2 at 2.90 and 2 at 3.00 Å)", "Pd1": "6 Zn (2 at 2.68, 2 at 2.69 and 2 at 2.72 Å), 2 Hf at 2.74 Å and 4 Pd (1 at 2.80, 2 at 2.95 and 1 at 3.00 Å) [cuboctahedron]", "Pd2": "6 Zn at 2.67 to 2.81 Å, 2 Hf at 2.74 Å and 4 Pd (1 at 2.78, 2 at 2.95 and 1 at 3.02 Å) [anticuboctahedron]", "Zn1": "8 Pd (4 at 2.67 and 4 at 2.69 Å), 2 Hf at 2.90 Å and 2 Zn at 2.95 Å [cuboctahedron]", "Zn2": "8 Pd (2 at 2.68, 4 at 2.72 and 2 at 2.81 Å), 2 Zn at 2.90 Å and 2 Hf at 3.00 Å", "Zn3": "8 Pd (2 at 2.67, 4 at 2.68 and 2 at 2.69 Å) and 4 Zn (2 at 2.90 and 2 at 2.95 Å) [anticuboctahedron]"}, "lowest_mixture_of_other_formulas": [{"formula": "PdZn", "space_group": "P4/mmm", "share_of_atoms": 0.5, "formation_energy_eV_per_atom": -0.596, "structure_is_from": "the Materials Project"}, {"formula": "HfPd2Zn", "space_group": "Pmmn", "share_of_atoms": 0.5, "formation_energy_eV_per_atom": -0.699, "structure_is_from": "OQMD"}], "energy_above_that_mixture_meV_per_atom": 20}, "structure": {"cell": {"a": 9.007, "b": 5.808, "c": 4.582}, "sites": [["Hf", "2a", 0, 0, 0], ["Pd", "4h", 0, 0.2586, 0.5], ["Pd", "4k", 0.25, 0.2604, 0.084], ["Zn", "2b", 0, 0.5, 0], ["Zn", "2e", 0.25, 0, 0.5675], ["Zn", "2f", 0.25, 0.5, 0.5825]], "relaxed_in": "r²SCAN", "before_relaxation": {"source": "a calculated one from the Alexandria database", "space_group": "Pmma", "cell": {"a": 9.072, "b": 5.884, "c": 4.62}, "sites": [["Hf", "2a", 0, 0, 0], ["Pd", "4h", 0, 0.2576, 0.5], ["Pd", "4k", 0.25, 0.2596, 0.0833], ["Zn", "2b", 0, 0.5, 0], ["Zn", "2e", 0.25, 0, 0.5686], ["Zn", "2f", 0.25, 0.5, 0.5821]]}}, "notes_on_the_results": {"notes": ["No lower state came from starting with parallel spins.", "Its electrons could fill whole bands, but these overlap the next by at least 1.38 eV."]}, "run_times": {"relaxation_and_ground_state": ["The learned potential PET-MAD, first guess at the structure, which DFT may not use (16 atoms): 13 s on 4 vCPUs (Intel Xeon).", "r²SCAN single point, 2 runs (16 atoms): 28 s (36 k-points, spin-polarised) and 30 s (140 k-points, light settings) on 4 vCPUs (Intel Xeon).", "r²SCAN single point, 3 runs (16 atoms): from 26 s to 28 s (both of those: 140 k-points, spin-polarised, light settings) on 16 vCPUs (Intel Xeon), summing to 81 s.", "r²SCAN relaxation (16 atoms, 180 k-points, 5 steps): 19 s on 16 vCPUs (Intel Xeon).", "r²SCAN single point with band energies (16 atoms, 180 k-points, bands at 170 k-points): 44 s on 16 vCPUs (Intel Xeon).", "r²SCAN single point with density of states (16 atoms, 108 k-points, 864-point k-mesh for the density of states): 12 s on 16 vCPUs (AMD EPYC).", "r²SCAN+SOC single point with density of states (16 atoms, 108 k-points, 864-point k-mesh for the density of states): 2.1 min on 16 vCPUs (Intel Xeon).", "Together these used 80 vCPU-minutes."]}}